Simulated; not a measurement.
{"material": "amorphous SiO₂/largely crystalline HfO₂ with an oxide layer of 75% Ta and 25% Nb", "family": "dipole layers between amorphous silica and largely crystalline hafnia", "design": {"dopant": "Ta", "codopant": "Nb", "share": 25}, "added_cations_1e14_per_cm2": {"Nb": 1.81, "Ta": 5.44}, "method": "Learned potentials made this structure. NEP89 quenched the two films, and PET-MAD relaxed them, and then, with every mass set to 25 u, melted the middle of the stack at 5000 K, held it at 3200 K for 4.5 ps, cooled it to 1400 K in 9 ps and then to 100 K, and relaxed it. r²SCAN at 500 eV (PAW, Γ point, dipole correction) then relaxed it for up to 12 steps, towards 0.12 eV/Å. Atoms tagged 0 stayed where the potentials put them, and those tagged 2 moved as one body. The undoped stacks' and crystalline oxides' values were calculated beforehand in the DFT code, with the same PAW files. A threshold shift is the vacuum step of a blank, which is the same stack with a layer of HfO₂, less this stack's.", "check_against_measurements": "This method missed its check: for six elements, differences between mean shifts were 0.32 V off, where 0.25 was allowed and predicting no change gives 0.44. That supports a large change's direction, and not its size. The other quantities are unchecked. No measured shift was compared for Nb.", "limits": "There is no silicon channel, gate metal or fixed charge, and the layer was put at the interface by hand. The potentials have no explicit long-range electrostatics. PET-MAD's energies favour large dipoles more than r²SCAN's do, so it probably exaggerates differences between layers. The slab's free faces can set its gap. The melt's height is fixed by an assumed volume for each oxide, which the added thickness mostly repeats.", "note": "This is one small glass. Its step scatters from glass to glass by 0.6 to 1.2 V, depending on the layer, so only the mean of many is a prediction. A state's shares are as the DFT code divides it among the atoms, and another division would give other shares.", "zero_of_the_shifts": "The blank only adds HfO₂ to HfO₂, which should shift nothing, yet its vacuum step lies 0.26 ± 0.05 V from that of the stack with no layer, for an unknown cause. So the zero of these shifts is unsure by about that much, and those from the blank were mostly more negative than the measured ones. This layer's mean shift is negative from the blank and positive from the stack with no layer, so the calculation doesn't show which way it moves a threshold.", "threshold_shift_of_all_cells_V": {"mean": -0.196, "standard_error": 0.076, "cells": 127, "mean_from_the_stack_with_no_layer": 0.067}, "r2SCAN": {"vacuum_step_hafnia_less_silica_eV": -1.54, "slab_gap_eV": 3.378, "highest_filled_state_shares": {"O": 0.94, "Si": 0.0, "Hf": 0.05, "Ta": 0.0, "Nb": 0.0}, "lowest_empty_state_shares": {"O": 0.33, "Si": 0.0, "Hf": 0.07, "Ta": 0.01, "Nb": 0.59}, "threshold_shift_V": -0.366, "largest_force_left_eV_per_angstrom": 0.247, "dopants": {"Nb": {"effective_coordination_number": 5.72, "oxygen_bond_angstrom": 1.985, "share_of_its_oxygens_on_Si": 0.17, "share_of_its_oxygens_on_Hf": 0.75}, "Ta": {"effective_coordination_number": 5.06, "oxygen_bond_angstrom": 1.939, "share_of_its_oxygens_on_Si": 0.22, "share_of_its_oxygens_on_Hf": 0.63}}, "Si_O_Si_bridges": 44, "oxygens_on_one_Si": 8, "O_O_bonds": 0}, "structure_from_the_learned_potentials": {"cell_angstrom": [10.5, 10.5, 30.0], "elements": "O O O O O Si O Si O O O O Si O Si O Si O Si O O O O Si O Si Si Si O Si O O O Si O Si Si O Si Si O O Si O O Si O Si O O O O O O O Si Si O O O O Si O O O O O O Si O O Si O Hf O O O O Hf Hf O O Hf O O Hf O O Hf O Hf O O O O O Hf O Hf O O O O O O O Hf O O O Hf Hf Hf O O Hf O Hf Hf O O O Hf Hf Hf O O O O O O Hf Hf Hf O O Hf O O O O O O Hf O O Ta Nb O Nb O Ta O O Ta O O O O O O Ta O O O Ta O O O O O Ta", "tags": "0001011101010110011000000001011011100000001011011100110001011111101111011222212112112211212122221211222212212112211212122211112221121112111112121111111111111111111111111111", "positions_angstrom": [[1.98, 3.914, 8.082], [7.871, 2.614, 8.199], [5.545, 5.747, 6.703], [5.218, 8.074, 10.647], [4.013, 0.08, 6.123], [1.448, 1.788, 11.909], [6.003, 5.039, 10.559], [1.974, 4.818, 11.375], [9.98, 6.447, 5.322], [8.667, 1.85, 14.224], [4.756, 4.007, 8.471], [8.597, 1.293, 10.26], [0.583, 4.335, 8.811], [7.205, 9.581, 9.991], [2.849, 9.742, 12.392], [0.914, 9.46, 9.061], [7.845, 2.907, 6.584], [1.942, 3.309, 11.977], [2.018, 0.003, 9.638], [8.814, 4.104, 6.063], [8.344, 1.584, 5.749], [6.611, 7.559, 8.38], [1.002, 4.284, 5.668], [5.262, 9.753, 6.739], [1.362, 9.98, 6.547], [8.335, 0.04, 6.271], [10.143, 5.045, 6.162], [9.443, 0.754, 13.294], [5.351, 8.254, 6.116], [7.685, 6.886, 13.48], [10.199, 10.179, 14.237], [2.798, 0.661, 8.375], [10.463, 1.698, 12.51], [7.616, 0.266, 11.007], [2.834, 0.476, 15.434], [9.176, 7.733, 5.96], [5.084, 4.227, 6.902], [10.095, 8.07, 7.257], [2.203, 3.553, 6.493], [0.196, 9.522, 7.612], [6.27, 3.27, 6.334], [4.989, 9.603, 8.326], [5.552, 2.246, 12.142], [9.394, 0.018, 7.526], [6.673, 3.38, 12.484], [4.669, 4.231, 10.079], [2.123, 1.965, 6.188], [5.12, 8.103, 12.281], [8.463, 10.384, 12.344], [6.576, 7.951, 12.958], [6.756, 10.362, 6.61], [8.835, 9.25, 5.342], [4.16, 6.964, 12.922], [6.243, 0.932, 11.526], [10.26, 2.956, 8.984], [2.582, 0.539, 6.776], [6.294, 7.138, 6.833], [2.81, 9.642, 10.753], [7.734, 7.048, 6.152], [7.098, 7.515, 19.168], [8.364, 3.907, 10.508], [7.241, 4.539, 11.482], [7.863, 5.728, 12.359], [3.37, 5.054, 10.568], [1.372, 1.271, 10.389], [10.331, 5.324, 7.764], [4.632, 2.827, 10.93], [0.821, 5.021, 10.245], [8.771, 2.694, 9.516], [4.805, 1.882, 13.543], [3.7, 4.014, 6.085], [5.97, 8.716, 9.354], [8.826, 6.385, 17.275], [1.8, 7.359, 23.151], [5.297, 0.676, 24.678], [0.049, 0.989, 22.852], [5.296, 3.483, 24.616], [1.768, 7.673, 20.996], [8.8, 2.109, 23.146], [0.191, 5.392, 16.703], [8.855, 2.388, 21.008], [1.797, 0.676, 24.674], [5.311, 6.328, 19.281], [3.654, 4.904, 18.802], [5.301, 8.736, 24.624], [5.3, 7.36, 23.155], [10.491, 7.508, 19.152], [10.46, 5.08, 18.834], [3.55, 10.024, 24.25], [8.394, 8.904, 16.07], [0.051, 10.026, 24.248], [0.085, 10.37, 19.037], [3.549, 0.99, 22.858], [8.8, 5.924, 24.676], [5.294, 5.922, 24.678], [7.053, 8.768, 22.673], [7.018, 10.134, 16.833], [0.049, 6.242, 22.856], [6.998, 3.582, 20.478], [5.225, 10.07, 20.472], [1.798, 5.922, 24.672], [3.549, 6.243, 22.856], [1.796, 3.483, 24.611], [7.048, 6.244, 22.863], [0.579, 6.832, 15.16], [3.542, 3.512, 22.661], [0.046, 4.772, 24.24], [5.309, 7.591, 21.015], [0.049, 8.763, 22.67], [1.929, 6.193, 17.374], [3.638, 3.524, 20.462], [3.545, 4.773, 24.242], [5.298, 2.108, 23.149], [0.133, 2.294, 19.086], [2.403, 0.767, 12.729], [7.05, 10.026, 24.254], [7.214, 5.083, 18.747], [1.798, 2.108, 23.142], [6.935, 9.071, 20.545], [1.802, 8.734, 24.62], [8.798, 3.484, 24.615], [0.044, 3.514, 22.658], [1.839, 6.352, 19.376], [3.168, 4.53, 16.788], [0.014, 9.002, 20.569], [8.736, 10.147, 20.796], [7.047, 3.517, 22.663], [7.049, 0.994, 22.864], [8.801, 8.735, 24.628], [5.49, 6.18, 17.145], [6.541, 1.225, 15.614], [7.047, 4.774, 24.247], [8.813, 1.098, 19.312], [3.599, 9.008, 20.536], [8.827, 7.598, 20.985], [8.804, 0.677, 24.675], [0.058, 3.736, 20.524], [1.752, 2.308, 21.035], [7.317, 10.14, 18.731], [4.952, 10.097, 16.51], [3.227, 8.019, 15.568], [3.558, 8.766, 22.668], [8.791, 4.957, 20.694], [8.8, 7.362, 23.156], [7.342, 2.413, 18.962], [1.996, 8.624, 13.187], [1.687, 1.054, 19.444], [10.002, 8.549, 15.16], [2.768, 10.046, 18.466], [8.798, 6.379, 19.394], [4.168, 2.776, 16.27], [4.584, 1.299, 15.344], [9.055, 7.696, 13.709], [1.743, 5.818, 12.612], [8.152, 2.499, 15.894], [9.197, 4.023, 16.134], [3.249, 5.418, 15.017], [4.435, 9.516, 12.752], [1.873, 10.225, 20.847], [1.837, 4.81, 20.666], [1.396, 3.832, 16.51], [2.584, 6.852, 14.012], [5.346, 4.864, 20.616], [3.081, 2.236, 18.94], [0.912, 9.174, 16.416], [2.76, 9.492, 16.581], [8.649, 1.112, 17.053], [3.598, 7.508, 19.135], [6.677, 3.725, 16.195], [7.272, 6.212, 14.912], [5.297, 2.428, 21.017], [7.138, 5.486, 16.676]]}, "structure_after_r2SCAN": {"cell_angstrom": [10.5, 10.5, 30.0], "elements": "O O O O O Si O Si O O O O Si O Si O Si O Si O O O O Si O Si Si Si O Si O O O Si O Si Si O Si Si O O Si O O Si O Si O O O O O O O Si Si O O O O Si O O O O O O Si O O Si O Hf O O O O Hf Hf O O Hf O O Hf O O Hf O Hf O O O O O Hf O Hf O O O O O O O Hf O O O Hf Hf Hf O O Hf O Hf Hf O O O Hf Hf Hf O O O O O O Hf Hf Hf O O Hf O O O O O O Hf O O Ta Nb O Nb O Ta O O Ta O O O O O O Ta O O O Ta O O O O O Ta", "tags": "0001011101010110011000000001011011100000001011011100110001011111101111011222212112112211212122221211222212212112211212122211112221121112111112121111111111111111111111111111", "positions_angstrom": [[1.98, 3.914, 8.082], [7.871, 2.614, 8.199], [5.545, 5.747, 6.703], [5.224, 8.144, 10.615], [4.013, 0.08, 6.123], [1.424, 1.833, 11.888], [5.998, 5.103, 10.495], [1.988, 4.827, 11.305], [9.98, 6.447, 5.322], [8.733, 1.933, 14.374], [4.756, 4.007, 8.471], [8.692, 1.252, 10.209], [0.583, 4.335, 8.811], [7.262, 9.572, 10.0], [2.826, 9.772, 12.407], [0.914, 9.46, 9.061], [7.845, 2.907, 6.584], [1.991, 3.33, 11.926], [2.009, 0.008, 9.64], [8.814, 4.104, 6.063], [8.344, 1.584, 5.749], [6.611, 7.559, 8.38], [1.002, 4.284, 5.668], [5.262, 9.753, 6.739], [1.362, 9.98, 6.547], [8.335, 0.04, 6.271], [10.143, 5.045, 6.162], [9.44, 0.928, 13.321], [5.351, 8.254, 6.116], [7.843, 7.016, 13.232], [10.323, 10.299, 14.092], [2.798, 0.661, 8.375], [10.421, 1.864, 12.463], [7.657, 0.304, 10.978], [3.018, 0.324, 15.283], [9.176, 7.733, 5.96], [5.084, 4.227, 6.902], [10.095, 8.07, 7.257], [2.203, 3.553, 6.493], [0.196, 9.522, 7.612], [6.27, 3.27, 6.334], [4.989, 9.603, 8.326], [5.616, 2.312, 12.047], [9.394, 0.018, 7.526], [6.703, 3.467, 12.419], [4.666, 4.284, 10.052], [2.123, 1.965, 6.188], [5.166, 8.177, 12.236], [8.398, 10.56, 12.41], [6.652, 8.071, 12.88], [6.756, 10.362, 6.61], [8.835, 9.25, 5.342], [4.231, 6.987, 12.79], [6.269, 1.03, 11.334], [10.26, 2.956, 8.984], [2.582, 0.539, 6.776], [6.294, 7.138, 6.833], [2.787, 9.654, 10.774], [7.734, 7.048, 6.152], [7.322, 7.543, 18.822], [8.357, 3.897, 10.453], [7.256, 4.604, 11.382], [7.926, 5.86, 12.112], [3.36, 5.111, 10.49], [1.354, 1.277, 10.381], [10.331, 5.324, 7.764], [4.62, 2.9, 10.918], [0.796, 5.03, 10.232], [8.785, 2.674, 9.498], [4.932, 1.826, 13.434], [3.7, 4.014, 6.085], [6.006, 8.746, 9.336], [9.018, 6.415, 17.034], [2.014, 7.299, 22.782], [5.511, 0.616, 24.309], [0.263, 0.93, 22.483], [5.51, 3.423, 24.247], [1.997, 7.623, 20.648], [9.014, 2.049, 22.777], [0.318, 5.352, 16.415], [8.988, 2.304, 20.587], [2.011, 0.617, 24.304], [5.522, 6.306, 18.931], [3.888, 4.862, 18.463], [5.515, 8.676, 24.256], [5.514, 7.3, 22.786], [10.714, 7.459, 18.823], [10.639, 5.038, 18.552], [3.764, 9.965, 23.881], [8.669, 8.806, 15.797], [0.265, 9.967, 23.879], [0.333, 10.316, 18.698], [3.763, 0.931, 22.489], [9.014, 5.864, 24.307], [5.508, 5.863, 24.309], [7.267, 8.708, 22.304], [7.224, 9.968, 16.595], [0.263, 6.183, 22.487], [7.237, 3.535, 20.035], [5.404, 10.04, 20.225], [2.012, 5.863, 24.302], [3.763, 6.184, 22.487], [2.01, 3.424, 24.242], [7.262, 6.184, 22.494], [0.735, 6.779, 14.913], [3.756, 3.453, 22.292], [0.26, 4.712, 23.872], [5.505, 7.545, 20.643], [0.263, 8.704, 22.301], [2.087, 6.08, 17.071], [3.885, 3.491, 20.1], [3.759, 4.713, 23.873], [5.512, 2.049, 22.78], [0.374, 2.242, 18.738], [2.345, 0.792, 12.73], [7.264, 9.966, 23.885], [7.383, 5.093, 18.469], [2.012, 2.048, 22.773], [7.114, 9.044, 20.221], [2.016, 8.674, 24.251], [9.012, 3.425, 24.246], [0.258, 3.454, 22.288], [2.05, 6.295, 19.05], [3.256, 4.376, 16.494], [0.246, 8.941, 20.222], [8.973, 10.053, 20.423], [7.261, 3.458, 22.294], [7.263, 0.934, 22.496], [9.015, 8.676, 24.259], [5.768, 6.308, 16.85], [6.659, 1.177, 15.661], [7.261, 4.714, 23.878], [9.088, 0.964, 18.917], [3.788, 8.974, 20.181], [9.051, 7.528, 20.65], [9.018, 0.617, 24.306], [0.252, 3.679, 20.166], [1.968, 2.26, 20.69], [7.394, 10.207, 18.492], [5.149, 9.896, 16.269], [3.456, 7.84, 15.414], [3.772, 8.707, 22.299], [8.974, 4.877, 20.374], [9.014, 7.303, 22.787], [7.832, 2.549, 18.268], [1.993, 8.64, 13.226], [1.918, 1.016, 19.134], [10.247, 8.589, 14.841], [3.027, 9.991, 18.256], [8.996, 6.339, 19.084], [4.275, 2.64, 16.097], [4.746, 1.174, 15.192], [9.252, 7.784, 13.379], [1.762, 5.855, 12.506], [8.175, 2.491, 16.119], [9.185, 4.082, 16.104], [3.394, 5.258, 14.748], [4.428, 9.554, 12.757], [2.062, 10.19, 20.557], [2.048, 4.735, 20.308], [1.463, 3.751, 16.194], [2.687, 6.779, 13.899], [5.582, 4.813, 20.271], [3.299, 2.205, 18.602], [1.147, 9.069, 16.19], [2.999, 9.323, 16.397], [8.898, 0.821, 16.808], [3.784, 7.481, 18.744], [6.692, 3.765, 15.973], [7.511, 6.271, 14.644], [5.578, 2.375, 20.569], [7.351, 5.489, 16.354]]}, "run_times": ["melt and quench of 2 cells with the learned potential PET-MAD, 64 runs (172 atoms): 3,466 to 6,627 s each on 4 vCPUs (AMD EPYC, Intel Xeon).", "r²SCAN relaxation, 128 runs (172 atoms): 137 to 808 s each on 16 vCPUs (AMD EPYC, Intel Xeon).", "HSE06 single point, 4 runs (172 atoms): 474 to 618 s each on 16 vCPUs (AMD EPYC)."]}